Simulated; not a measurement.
{"formula": "CsMnCl3·2H2O", "space_group": "Pcca", "property": "magnetocrystalline anisotropy and orbital moments", "method": {"name": "r²SCAN with spin–orbit coupling, in the projected form, by second variation, without the spins' canting", "program": "dft", "known_error": "On insulators with first-row d³ or high-spin d⁵ ions in our tests, it missed the measured anisotropy by up to 0.35 meV per magnetic atom. On eight of those in the DFT code, second variation missed by up to 0.13 meV, which was half of that crystal's measured value, and gave the wrong sign for one with a tiny anisotropy. r²SCAN has no unique form for spins that can tilt. On 60 random magnets with small cells, in the DFT code but with older PAW data and coarser k-meshes, the spin–orbit part in its multicollinear form, which we trust less, differed from the projected form's by a median of 21%, and had the other sign for 6."}, "notes": ["These values belong to the calculated collinear order, which may well not be the real one, and another order would have others.", "Spin–orbit coupling is added to the collinear state by second variation. In r²SCAN the spin moments within atomic spheres are Mn ±4.25 μB. This calculation leaves out the U, so its moments and gap differ from the ground state's. Without spin–orbit coupling, and on a rough k-mesh, the gap is about 3.9 eV.", "The anisotropy is for 0 K, and includes the dipolar energy. We haven't tested the orbital moments against measurements.", "The remaining notes are on the crystal's structure and ground state.", "In our tests on five chlorides and bromides, the gap in r²SCAN with a U was up to 1.5 eV too narrow.", "r²SCAN+U can choose the wrong magnetic order, or give one to a crystal that really has none."], "caution": "Some of these results are doubtful; see the notes after them.", "structure": {"cell": {"a": 9.053, "b": 7.314, "c": 11.481}, "sites": [["Cs", "4d", 0.25, 0, 0.1482], ["Mn", "4c", 0, 0.4711, 0.25], ["O", "8f", 0.0705, 0.312, 0.87], ["H", "8f", 0.0227, 0.3069, 0.9462], ["H", "8f", 0.1766, 0.3016, 0.8847], ["Cl", "4e", 0.25, 0.5, 0.1499], ["Cl", "8f", 0.0896, 0.2268, 0.3915]], "relaxed_in": "r²SCAN+U (U = 1.7 eV on Mn)", "starting_structure": "a measured one from the Crystallography Open Database"}, "values": {"anisotropy_constant_MJ_per_m3": 0.016, "anisotropy_energy_meV_per_magnetic_atom": 0.02, "easy_axis": "b", "hard_axis": "a", "direction_is_clear_of_the_known_error": false, "orbital_moments_μB": {"spins along b": {"Mn": 0.004}, "spins along c": {"Mn": 0.004}}}, "ground_state": {"method": "r²SCAN+U", "program": "dft", "energy_above_hull_meV_per_atom": 0, "magnetic_order": "antiferromagnetic"}, "notes_on_the_results": {"notes": ["In the calculated order, spins are opposed in all of the Mn–Mn pairs at 4.55 Å and in all at 5.76 Å. The real crystal's pattern can be another.", "The easiest direction comes out as b. Spins along c cost 0.0195 meV per magnetic atom more, and along a, the hardest, 0.0702. The barrier between the first two is K = 0.0165 MJ/m³. K is less than semilocal functionals usually miss by in an insulator, so which direction is easier isn't settled.", "In meV per magnetic atom, the energy along c less that along b is made of +0.0061 from spin–orbit coupling in second variation and +0.0135 from the dipolar fields between the atoms (without a sample's shape). Half the change in each element's spin–orbit energy is Cs +0.0011, Mn +0.0050, O −0.0013, H +0.0000, Cl +0.0014. That splits what two elements cause together equally between them, and would add up to the first part if second order were exact.", "Orbital moments are means over a site's atoms, projected on orthogonalised (Löwdin) atomic orbitals, in second variation, and positive where parallel to the atom's spin.", "The dipolar part is summed over the spin density of the run without spin–orbit coupling. It leaves out each atom's field on itself, taking an atom to be all the points that lie nearest to it. With touching spheres as the atoms, it would be +0.0128 meV per magnetic atom, in place of +0.0135.", "In its projected form, r²SCAN sees the spin density only along the direction that is being tested, so a tilt of the spins away from that direction has no exchange field. Symmetry lets the spins cant when they lie along some of these directions. The projected form leaves out the energy of that canting, which can exceed the whole anisotropy, and reverse its sign. Second variation in the multicollinear form, which includes canting but can also give an ion a false anisotropy, above all one of spin ½, would make the whole energy along c less that along b +0.0197 meV per magnetic atom, in place of +0.0195.", "The finest k-mesh has 144 points, with a smearing of 0.05 eV. The directions are compared by their free energies at that smearing. The PAW data and the cutoff, of 594 eV, are the defaults of the DFT code."]}, "run_times": {"this_property": ["r²SCAN single point (44 atoms, 18 k-points, spin-polarised): 86 s on 8 vCPUs (Intel Xeon).", "NumPy and SciPy, dipolar sum over the spin density: 82 s on 8 vCPUs (Intel Xeon).", "r²SCAN single point with force-theorem magnetic anisotropy, continued from the converged state, 3 runs (44 atoms, 18 k-points, spin-polarised): from 3.8 min to 12 min (144-point k-mesh for the non-self-consistent bands) on 8 vCPUs (Intel Xeon), summing to 25 min.", "Together these used 3.7 vCPU-hours."]}}